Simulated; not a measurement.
{"formula": "GeSiTe3", "space_group": "P-31m", "property": "surface energy and work function", "of": {"face": "(1 0 -1 1)", "termination": "Te, with Ge at 1.28 Å beneath it as cut"}, "method": {"name": "r²SCAN+rVV10 on a slab", "program": "dft", "known_error": "In our r²SCAN tests, work functions were 0.2 eV too low on average and up to 0.7 (37 faces of 16 crystals), and five elements' mean surface energies within 21% of measurement; compounds' are untested."}, "notes": ["The surface stress is rough: in our test on one face of a metal, it went from 0.8 to 1.9 N/m with the mesh and the thickness.", "Layers, chains or molecules can stay where the learned potential left them, with forces under the limit, so the outer atoms' moves are unsure.", "The cut isn't flat, but goes round some atoms.", "The cut breaks 6.3 Ge–Te (2.93 Å) bonds per nm², for the two new faces together.", "The slab is bare and stoichiometric. A learned potential (PET-OMat) chose its cut and starting positions, from which r²SCAN+rVV10 relaxed it. A reconstruction may have been missed, and no other thickness was tried.", "The values leave out spin–orbit coupling."], "values": {"surface_energy_J_per_m2": 0.33, "work_function_eV": 4.75, "tensile_surface_stress_averaged_over_directions_N_per_m": 0.2, "outer_atoms_move_out_from_slab_middle_A": {"Te": -0.1}}, "structure": {"cell": {"a": 6.88, "c": 7.074}, "sites": [["Ge", "2c", "1/3", "2/3", 0], ["Si", "2e", 0, 0, 0.1633], ["Te", "6k", 0.3491, 0, 0.2659]], "relaxed_in": "r²SCAN+rVV10", "starting_structure": "a calculated one from the Open Quantum Materials Database", "slab": {"atoms": 30, "thickness_A": 13.7, "surface_cell": {"a": 6.88, "b": 9.87, "gamma": 69.6}}}, "ground_state": {"method": "r²SCAN+rVV10", "program": "dft", "energy_above_hull_meV_per_atom": 10, "magnetic_order": "none"}, "run_times": {"this_property": ["The learned potential PET-OMat, first guess at the structure, which DFT may not use (10 atoms): 14 s on 4 vCPUs (AMD EPYC).", "The learned potential PET-OMat, screening and relaxations of candidate slabs, 3 runs (at most 112 atoms): from 57 s (1 face) to 6.7 min (13 faces) on 16 vCPUs (AMD EPYC), summing to 8.8 min.", "r²SCAN+rVV10 relaxation in a fixed cell, 3 runs (cell with vacuum): from 14 s (20 atoms, 36 k-points, 5 steps) to 56 s (30 atoms, 36 k-points, 5 steps) on 16 vCPUs (AMD EPYC), summing to 2.1 min.", "r²SCAN+rVV10 single point, 6 runs: from 11 s (10 atoms, 640 k-points) to 56 s (30 atoms, 48 k-points, cell with vacuum) on 16 vCPUs (AMD EPYC), summing to 3.1 min.", "Together these used 3.7 vCPU-hours.", "These runs were for 3 cuts of its faces together."]}}